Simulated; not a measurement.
{"formula": "Mg3CdO4", "space_group": "Cmmm", "property": "large polarons", "method": {"name": "r²SCAN, by Fröhlich's model and Feynman's solution of it, from the band masses, the Born charges and the vibrations at Γ", "program": "dft", "known_error": "In our tests on six simple semiconductors and halides, the electrons' coupling lay within 20% of the value that follows from measurements in five (listed by Devreese, arXiv:cond-mat/0004497) and was half of it in CuCl (whose measured phonon we took from memory), and holes, edges of d or f bands and compounds of Pb, Bi or Po weren't tested."}, "notes": ["Masses are in electron masses, at the polar phonons' energy from each band edge, and α is the Fröhlich coupling. The model leaves out short-range forces, which can trap a carrier whatever its α.", "Here k is in the reciprocal vectors of the cell that is given.", "The remaining notes are on the crystal's structure and ground state.", "The gap in r²SCAN is typically 20 to 30% too narrow, by our tests."], "structure": {"cell": {"a": 6.186, "b": 8.719, "c": 3.07}, "sites": [["Mg", "2a", 0, 0, 0], ["Mg", "4f", 0.25, 0.25, 0.5], ["Cd", "2b", 0.5, 0, 0], ["O", "4h", 0.2282, 0, 0.5], ["O", "4i", 0, 0.2402, 0]], "relaxed_in": "r²SCAN", "starting_structure": "a calculated one from the Alexandria database"}, "values": {"electron_frohlich_coupling": 1.58, "electron_polaron_binding_meV": 121, "electron_polaron_mass_m_e": 0.42, "hole_frohlich_coupling": 4.27, "hole_polaron_binding_meV": 340, "hole_polaron_mass_m_e": null, "mean_longitudinal_polar_phonon_meV": 75}, "ground_state": {"method": "r²SCAN", "program": "dft", "energy_above_hull_meV_per_atom": 77, "magnetic_order": "none"}, "notes_on_the_results": {"notes": ["ε∞ is 3.54 and ε₀ is 13.6, and 1/ε∞ − 1/ε₀, as a mean over directions, is 0.209. The longitudinal polar modes that screen most lie between 51 and 82 meV.", "Electrons, at Γ: the conductivity mass is 0.31, and α uses ⟨√m⟩² = 0.31. Summed over the polar modes, α is 1.58, and with a mean phonon of 75 meV the length √(ħ/2mω) is 12.8 Å. The polaron is bound by 121 meV, and its mass is 0.42.", "Holes, at the zone-boundary point k = (0, 0, 0.5): the conductivity mass is 1.5, and α uses ⟨√m⟩² = 2.3. Summed over the polar modes, α is 4.27, and with a mean phonon of 75 meV the length √(ħ/2mω) is 4.7 Å. The polaron is bound by 340 meV, and its mass is 17. With the band's anisotropy, the coupling is taken to add to the polaron's mass as α = 6.75 would in a round band. By direction and band, the masses run from about 0.55 to 26 or more, so one mass stands for them only roughly. The polaron's mass counts as no value, since at so strong a coupling it rises steeply with any error in α, and the carrier may trap itself. At 0.72 Å⁻¹ from this edge the band is still within 0.01 eV of it, where even the heaviest fitted mass would put it 0.08 eV away. So the band is flatter along that way than the model takes it to be, or has another valley there, and these carriers' values are rough. Another valley at the zone-boundary point k = (0.5, 0.5, 0), 0.10 eV further from the gap, is left out."]}, "run_times": {"this_property": ["r²SCAN DFPT Γ-point phonons, permittivity and Born charges with their ground state (8 atoms, 120 k-points, further k-points of its own for the field's response): 14 s on 16 vCPUs (AMD EPYC).", "r²SCAN single point with band energies, 5 runs (8 atoms, 120 k-points): from 5 s (bands at 24 k-points) to 6 s (bands at 56 k-points) on 4 vCPUs (AMD EPYC), summing to 27 s.", "Together these used 5.5 vCPU-minutes."]}}